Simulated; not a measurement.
{"formula": "In4As3P", "space_group": "Pmm2", "property": "point defect", "of": {"defect": "P on As's site", "site": ["As", "2g", 0, 0.2536, 0.7538]}, "method": {"name": "HSE06 supercell at one k-point, with the atoms held where r²SCAN+rVV10 left them after a search in PBEsol, and corrected for its size", "program": "VASP 6.6.1, with our DFT code for the band gap and the permittivities, and pydefect 0.10.1 for the correction", "known_error": "This sort of defect wasn't checked systematically, but donors' levels deeper than 0.1 eV were 0.3 eV from measured ones on average, and anion vacancies' 0.5 eV."}, "notes": ["Charges from +2 to −2 were calculated, in a supercell of 48 atoms whose images lie 10.4 Å apart. There, at one mean-value k-point, away from Γ, VASP relaxed 16 defect structures with PBEsol, and then, with r²SCAN+rVV10, the best at each charge that the defect held. A relaxation stops, often at its first step in the second functional, once it is predicted to gain under 4 meV more in the first or 8 meV in the second, and that gain is counted. One that runs out of steps may have up to 50 meV left. The size correction (after Kumagai and Oba) uses a static permittivity of 13.7 to 14.4 by axis, from our DFT code's perturbation theory with r²SCAN. That functional gives this crystal a direct gap of only 0.36 eV, so the permittivity is a rough one, from a coarse k-mesh that avoids the points of high symmetry. Of two sites it is on the one that is lowest at a charge of 0, by 0.01 eV in PBEsol. Its other charges were started only there, and on another site its levels may differ.", "VASP then ran HSE06 on one of the defect's structures and on the perfect cell, with the atoms held. Those are the states that were stable in r²SCAN or might become so, and the hybrid hasn't tested any other charge. The valence-band top is the perfect cell's highest level, moved by r²SCAN's step from its k-point to the true top, and the gap of 0.6 eV is HSE06's by our DFT code.", "An electron that might trap itself beside it wasn't sought. Only the nearest neighbours are listed, so longer bonds may be left out."], "caution": "The crystal's structure or ground state is in some doubt; see the notes after the results.", "values": {"host_band_gap_eV": 0.64, "stable_charges": [0], "transition_levels": []}, "structure": {"cell": {"a": 4.264, "b": 8.531, "c": 6.032}, "sites": [["In", "1a", 0, 0, 0], ["In", "1b", 0, 0.5, 0.0151], ["In", "2h", 0.5, 0.2559, 0.4998], ["As", "1c", 0.5, 0, 0.2544], ["As", "2g", 0, 0.2536, 0.7538], ["P", "1d", 0.5, 0.5, 0.2532]], "relaxed_in": "r²SCAN+rVV10", "starting_structure": "a calculated one from the Materials Project"}, "ground_state": {"method": "r²SCAN+rVV10", "program": "our DFT code", "energy_above_hull_meV_per_atom": 2, "magnetic_order": "none"}, "notes_on_the_results": {"notes": ["The defect is neutral at every Fermi level, with no level found in the gap. No positive state was found to be stable in the gap. No negative state was found to be stable in the gap.", "Counting from the valence-band top, the study from r²SCAN+rVV10's energies, in the same gap, has no level in the gap.", "At a charge of 0, it has 4 In at 2.57 Å, where As had 4 In at 2.63 Å.", "The remaining notes are on the crystal's structure and ground state.", "In r²SCAN+rVV10, a gap as narrow as this crystal's is often half the real one, or less."]}, "run_times": {"this_property": ["Our DFT code, r²SCAN single point, 2 runs (8 atoms): 10 s (54 k-points) and 20 s (180 k-points) on 4 vCPUs (AMD EPYC).", "Our DFT code, r²SCAN single point with band energies (8 atoms, 108 k-points, bands at 135 k-points): 10 s on 16 vCPUs (AMD EPYC).", "Our DFT code, r²SCAN single point with band energies, 3 runs (8 atoms, 108 k-points): from 10 s (bands at 4 k-points) to 14 s (bands at 17 k-points) on 4 vCPUs (AMD EPYC), summing to 35 s.", "Our DFT code, HSE06 single point with band energies (8 atoms, 108 k-points, bands at 3 k-points): 2.3 min on 16 vCPUs (AMD EPYC).", "Our DFT code, r²SCAN DFPT permittivity and Born charges with their ground state (8 atoms, 54 k-points): 87 s on 16 vCPUs (AMD EPYC).", "Our DFT code, r²SCAN DFPT Γ-point phonons with their ground state (8 atoms, 54 k-points): 7.7 min on 16 vCPUs (AMD EPYC).", "pydefect, finite-size charge corrections, 14 runs: 2 to 3 s each on 4 vCPUs (AMD EPYC), summing to 36 s.", "Its runs, timed or not, include those on the perfect crystal, and the semilocal search for the defect's structures."]}}